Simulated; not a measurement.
{"fragment": "TiI", "formula": "TiI", "face": "TiN(100)", "about": "Part of a network of reactions for the thermal atomic layer deposition of TiN on itself. The slab was cut from the crystal at rev-vdW-DF2's lattice (a = 4.230 Å), and is 6.4 Å thick, with its lowest 50% of atoms held and N and Ti outermost. In rev-vdW-DF2 it had the lowest surface energy of 6 endings with the film's own formula, of 6 low-index faces that aren't polar, each in its smallest cell. In rev-vdW-DF2's tests of this slab with Cl, CO and an adatom, a finer k-mesh than the energies' moved an energy of adsorption by up to 0.03 eV (1.4%), a wider cell (where the site was the same) by 0.010 eV (0.5%), and more held layers by 0.12 eV (6.2%), where the percentages are of those energies' mean size. Its low work function can bring the program's warning of density in the vacuum, but 7.5 Å more vacuum moved the energies of NH₃, NH₂ and Br by under 0.001 eV (0.1% of their binding). Vibrations are taken on a rigid slab, so by the reduced mass the stretch of a bond to one of its N, other than H's, can be a quarter or more too low.", "method": "Plane-wave PAW DFT. rev-vdW-DF2 made the structures and vibrations, from starts that learned potentials proposed, and r²SCAN+rVV10, optB88-vdW and RPBE are single points on those structures. optB88-vdW is close kin to rev-vdW-DF2, so their agreement shows little, and RPBE has no dispersion, so it binds large fragments too weakly. A star marks what is adsorbed. Each fragment is alone in its cell on a clean face, where a film that grows is crowded and rough. Energies are electronic, with no zero-point energy unless they say so. The slab is Ti48N48, with its lowest 48 atoms held, in a cell of 1.07 nm² by 25 Å, with a dipole correction. Its k-mesh is 2×2 shifted for structures and 3×3 for energies, which are extrapolated from a Gaussian smearing of 0.2 eV. Each energy had a search for lower electronic states. rev-vdW-DF2's also tested for a magnet, and the other methods have spin only where it found one. Free molecules and solids were relaxed in rev-vdW-DF2 too, in cells and meshes of their own, and each method has one cutoff for them and the slab. Atoms count as bonded within 1.22 times the sum of their covalent radii plus 0.1 Å, and hollows of different stacking aren't told apart. Wavenumbers are with the slab held still, so by the reduced mass the stretch of a bond to one of its atoms is too low, by up to about half where that atom is much the lighter.", "search": "The learned potential PET-MAD relaxed 40 starts, which were made by docking it at random sites. It then tried 16 changes to the lowest. Another learned potential relaxed 48 more starts. DFT relaxed 5 of the proposed structures.", "known_errors": ["Against 9 binding energies of H, O and small molecules on Ru, Rh and Ir, derived from measurements, the mean absolute error was 0.33 eV (29% of the mean size) in rev-vdW-DF2, 0.49 (43%) in r²SCAN+rVV10, 0.33 (29%) in optB88-vdW and 0.29 (25%) in RPBE. In rev-vdW-DF2, all of them were too strong. RPBE's error is mostly that of NH₃ and two alkanes, which it binds too weakly or not at all. In rev-vdW-DF2, 7 differences between them of over 0.2 eV (0.61 on average) were 25% off, and 100% had the right sign. So rev-vdW-DF2 missed our pass mark (0.2 eV and 25%, with differences under 50% off and 85% right in sign). Trends between faces are barely tested. No measured case had a halogen, a precursor or a large ligand, or was on Mo or a compound.", "In all 26 whole reactions that were checked against tabulated enthalpies (of metal halides, carbonyls and RuO₄), all four methods put the way from the gaseous precursor to the film too far uphill, by a mean 1.6 to 1.9 eV a molecule (47% to 57% of the mean size). Their spread doesn't show this error, and how it's shared among the steps is unknown.", "A random 75 early fragments were searched again, about three times as hard and from another seed. In rev-vdW-DF2 that found a state over 0.1 eV lower (3% of a mean formation energy) in 6 of them, by at most 0.8 eV. The larger ones among them had had about 50 to 65 starts on PET-MAD, where later ones have 112."], "formation_energy_eV": {"reaction": "Ti(solid) + HI(g) → TiI* + 0.5 H2(g)", "rev-vdW-DF2": -0.63, "r²SCAN+rVV10": -0.95, "optB88-vdW": -0.81, "RPBE": -0.13, "range": "0.82 eV, 130% of their mean size (0.32 eV without RPBE)", "signs": "agree"}, "in_rev-vdW-DF2": {"bonded": "Ti to 1 N and 4 Ti; I to 1 Ti", "bonds_to_the_slab_Å": {"Ti1–N(s)": [1.87], "Ti1–Ti(s)": [2.91, 2.93, 2.94, 2.96], "I2–Ti(s)": [3.13]}, "own_bonds_Å": {"Ti1–I2": 2.69}, "bader_charge_e": 0.17, "bader_charges_e": {"Ti1": 0.81, "I2": -0.63}, "work_function_eV": {"clean": 3.17, "with_it": 3.73}, "d_band_centre_of_the_bonded_atoms_when_clean_eV": 0.79, "moment_of_the_cell_μB": 1.37, "largest_move_of_a_slab_atom_Å": 0.13, "wavenumbers_cm-1": "27 44 59 87 207 333", "poses_and_their_eV_above_it_on_the_structures_mesh": [["Ti to 1 N and 4 Ti; I to 1 Ti", 0.0], ["Ti to 2 N and 2 Ti; I to 1 Ti", 0.0], ["Ti to 2 N and 2 Ti", 0.07], ["Ti to 2 N and 2 Ti", 0.08], ["Ti to 1 N and 4 Ti", 0.12]], "structure_Å": "Ti1 0.00 0.00 1.85; I2 -0.49 2.36 3.07; Ti(s) 0.43 -2.18 -0.10; Ti(s) -0.43 2.15 -0.06; Ti(s) 2.15 0.42 -0.09; Ti(s) -2.16 -0.45 -0.09; N(s) 0.00 -0.02 -0.01"}, "run_times": ["a search for a fragment's poses with the learned potential PET-MAD (98 atoms): 104 s on 16 vCPUs (AMD EPYC).", "relaxations with a learned potential, and not DFT (98 atoms): 4 s on one shared H100.", "rev-vdW-DF2 relaxation of a slab, 6 runs (96 to 98 atoms): 72 to 438 s each on 16 vCPUs (AMD EPYC, Intel Xeon).", "rev-vdW-DF2 single point on a slab, with a search for lower electronic states, 4 runs (96 to 98 atoms): 53 to 384 s each on 16 vCPUs (AMD EPYC, Intel Xeon).", "r²SCAN+rVV10 single point on a slab, with a search for lower electronic states, 2 runs (96 to 98 atoms): 141 to 1,768 s each on 16 vCPUs (AMD EPYC, Intel Xeon).", "optB88-vdW single point on a slab, with a search for lower electronic states, 2 runs (96 to 98 atoms): 53 to 327 s each on 16 vCPUs (AMD EPYC).", "RPBE single point on a slab, with a search for lower electronic states, 2 runs (96 to 98 atoms): 125 to 779 s each on 16 vCPUs (Intel Xeon).", "rev-vdW-DF2 force constants of an adsorbate by finite differences in the DFT code (98 atoms): 357 s on 16 vCPUs (AMD EPYC)."]}